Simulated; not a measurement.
{"step": "CCCC* → 2 C2*", "face": "Al₃Ta(110)", "about": "Part of a survey of atoms and small clusters of C, B, Si and P, some with N or O, which a precursor or co-reactant might leave in the thermal atomic layer deposition of Al3Ta on itself. The slab was cut from the crystal at rev-vdW-DF2's lattice (a = 3.846, c = 8.550 Å), and is 8.1 Å thick, with its lowest 57% of atoms held and Al outermost. In rev-vdW-DF2 it had the lowest surface energy of 23 endings of 9 low-index faces that aren't polar, each in its smallest cell, at chemical potentials midway between those of the film's equilibria with its two neighbouring solids. In rev-vdW-DF2's tests of this slab with Cl, CO and an adatom, a finer k-mesh than the energies' moved an energy of adsorption by up to 0.01 eV (0.7%), a wider cell (where the site was the same) by 0.01 eV (0.6%), and more held layers by 0.04 eV (2.3%), where the percentages are of those energies' mean size.", "method": "Plane-wave PAW DFT in our DFT code. rev-vdW-DF2 made the structures and vibrations, from starts that learned potentials proposed, and r²SCAN+rVV10, optB88-vdW and RPBE are single points on those structures. optB88-vdW is close kin to rev-vdW-DF2, so their agreement shows little, and RPBE has no dispersion, so it binds large fragments too weakly. A star marks what is adsorbed. Each fragment is alone in its cell on a clean face, where a film that grows is crowded and rough. Energies are electronic, with no zero-point energy unless they say so. The slab is Al66Ta18, with its lowest 48 atoms held, in a cell of 1.40 nm² by 22.5 Å, with a dipole correction. Its k-mesh is 2×2 shifted for structures and 3×3 for energies, which are extrapolated from a Gaussian smearing of 0.2 eV. Each energy had a search for lower electronic states. rev-vdW-DF2's also tested for a magnet, and the other methods have spin only where it found one. Wavenumbers are with the slab held still, so by the reduced mass the stretch of a bond to one of its atoms is too low, by up to about half where that atom is much the lighter. Reactants and products are each at their lowest found, and apart, from runs that aren't among those timed here. Atoms count as bonded within 1.22 times the sum of their covalent radii plus 0.1 Å, and hollows of different stacking aren't told apart.", "search": "The learned potential PET-MAD began 18 scans and 40 guesses with the bonds half made, and refined the lowest, which it also tried at 24 other places. Another learned potential climbed from 32 copies of the lowest tops. DFT tried 3 of the lowest paths, and a lower one may exist. Moves between sites and conformers are taken to be faster than the step. One calculator jumped between all these structures, which is the likely cause of any warning on its trajectory's energy.", "known_errors": ["Against 15 barriers of small molecules on Ru, Rh, Ir and NiAl, derived from measurements (three are those of functionals that match molecular beams, one of them RPBE), the mean absolute error was 0.41 eV (46% of the mean size) in rev-vdW-DF2, 0.50 (55%) in r²SCAN+rVV10, 0.35 (39%) in optB88-vdW and 0.16 (18%) in RPBE. On average rev-vdW-DF2 put the 7 from the gas 0.56 eV (77%) too low, the 5 splittings on the surface 0.29 eV (31%) too low and the 3 recombinations 0.28 eV (22%) too high. In rev-vdW-DF2, 29 differences between them of over 0.2 eV (0.87 on average) were 58% off, and 86% had the right sign. So rev-vdW-DF2 missed our pass mark (0.2 eV and 25%, with differences under 50% off and 85% right in sign). RPBE met it. Trends between faces are barely tested. No measured case had a halogen, a precursor or a large ligand, or was on Mo or a silicide.", "No measured case had B, Si, P, a bare cluster or a C–C scission, and the error in an energy of formation grows with each atom.", "A random 162 steps were searched again on PET-MAD alone, about three times as hard and from another seed. In rev-vdW-DF2 its top was over 0.1 eV lower (about 14% of a typical barrier) in 24, and that much higher in 11. Only 10 of the lower ones were converged saddles that lead to the products, and those were at most 0.5 eV lower.", "As a test of the program alone, VASP made r²SCAN+rVV10 single points on the same structures for 1099 steps of smaller fragments without spin. Its barriers differed from our DFT code's by a mean 0.004 eV (0.6% of their mean size), and by at most 0.03."], "outcome": "The top is a saddle that was converged on DFT's forces, with a negative curvature along its mode. DFT relaxations from its two sides gave the structures before and after it. Those could stop at 0.05 eV/Å, so either may be a shelf and no true minimum.", "top_above_the_reactants_eV": {"rev-vdW-DF2": 0.74, "r²SCAN+rVV10": 0.68, "optB88-vdW": 0.69, "RPBE": 0.73, "range": "0.06 eV, 8% of their mean size (0.06 eV without RPBE)"}, "reaction_energy_eV": {"rev-vdW-DF2": 0.44, "r²SCAN+rVV10": 0.36, "optB88-vdW": 0.43, "RPBE": 0.09, "range": "0.35 eV, 106% of their mean size (0.08 eV without RPBE)", "signs": "agree"}, "rates": {"about": "By transition-state theory, at kT/h over the highest in free energy of the top and the two sides, with no tunnelling, diffusion or count of equivalent paths. Where two fragments meet, a constant is per site, and is to be multiplied by both coverages. The adsorbate's atoms vibrate harmonically on a rigid slab, with imaginary modes and those under 50 cm⁻¹ raised to that, which understates the entropy of what is loosely bound.", "°C": [200, 300, 400], "forward": {"rev-vdW-DF2_zero_point_change_to_the_top_eV": -0.06, "rev-vdW-DF2_prefactor_over_the_top_at_300_°C_per_s": "2.0e+13", "log10_rate_constant_per_s": {"rev-vdW-DF2": [6.0, 7.3, 8.3], "r²SCAN+rVV10": [6.6, 7.8, 8.7], "optB88-vdW": [6.5, 7.7, 8.6], "RPBE": [6.0, 7.4, 8.3], "range": [0.6, 0.5, 0.4], "range_without_RPBE": [0.6, 0.5, 0.4]}}, "backward": {"rev-vdW-DF2_zero_point_change_to_the_top_eV": 0.05, "rev-vdW-DF2_prefactor_over_the_top_at_300_°C_per_s": "4.3e+12", "log10_rate_constant_per_s": {"rev-vdW-DF2": [9.0, 9.6, 10.1], "r²SCAN+rVV10": [8.8, 9.4, 9.9], "optB88-vdW": [9.3, 9.9, 10.3], "RPBE": [5.4, 6.6, 7.5], "range": [3.9, 3.3, 2.8], "range_without_RPBE": [0.5, 0.5, 0.4]}}}, "in_rev-vdW-DF2": {"apart": {"CCCC*": "C to 2 Al and 1 Ta (×2); C to 1 Al and 1 Ta (×2)", "C2*": "C to 2 Al and 1 Ta (×2)"}, "along_the_path": {"before": {"eV_against_the_top_on_the_structures_mesh": -0.72, "parting_C2–C3_Å": 1.48, "bonded": "C to 2 Al and 1 Ta (×2); C to 1 Al and 1 Ta (×2)"}, "top": {"eV_against_the_top_on_the_structures_mesh": 0.0, "parting_C2–C3_Å": 2.07, "bonded": "C to 2 Al and 1 Ta (×2); C to 1 Al and 1 Ta (×2)"}, "after": {"eV_against_the_top_on_the_structures_mesh": -0.51, "parting_C2–C3_Å": 2.95, "bonded": "C to 2 Al and 1 Ta (×4)"}}, "at_the_top": {"bonds_to_the_slab_Å": {"C1–Al(s)": [1.9, 2.12], "C1–Ta(s)": [2.38], "C2–Al(s)": [1.93], "C2–Ta(s)": [2.34], "C3–Al(s)": [1.93], "C3–Ta(s)": [2.34], "C4–Al(s)": [1.9, 2.12], "C4–Ta(s)": [2.38]}, "own_bonds_Å": {"C1–C2": 1.33, "C3–C4": 1.33}, "bader_charge_e": -4.61, "bader_charges_e": {"C1": -1.38, "C2": -0.92, "C3": -0.92, "C4": -1.38}, "work_function_eV": {"clean": 4.01, "with_it": 4.13}, "d_band_centre_of_the_bonded_atoms_when_clean_eV": 0.47, "largest_move_of_a_slab_atom_Å": 0.43, "wavenumbers_cm-1": "435i 229 318 321 398 447 457 470 575 635 1456 1510", "structure_Å": "C1 0.00 0.00 0.48; C2 -0.44 -1.23 0.71; C3 -2.52 -1.23 0.72; C4 -2.96 0.00 0.48; Ta(s) -1.48 -0.60 -1.28; Al(s) 1.29 -0.61 -1.09; Al(s) -0.12 1.88 0.25; Al(s) -0.10 -3.07 0.22; Al(s) -2.86 -3.07 0.23; Al(s) -4.25 -0.60 -1.09; Al(s) -2.85 1.88 0.25"}}, "notes_on_the_results": {"doubts": ["The minimum just after the top lies 0.26 eV below the products apart, so the way back from there is that much higher."]}, "run_times": ["a search for a fragment's poses with the learned potential PET-MAD (88 atoms): 521 s on 16 vCPUs (Intel Xeon).", "a search for a step's saddles with the learned potential PET-MAD (88 atoms): 297 s on 16 vCPUs (AMD EPYC).", "rev-vdW-DF2 search for a saddle and its ends in our DFT code, with the learned potential PET-MAD choosing the steps, 2 runs (88 atoms): 273 to 529 s each on 16 vCPUs (AMD EPYC, Intel Xeon).", "rev-vdW-DF2 relaxation of a slab in our DFT code (84 atoms): 35 s on 16 vCPUs (AMD EPYC).", "rev-vdW-DF2 single point on a slab in our DFT code, with a search for lower electronic states, 3 runs (84 to 88 atoms): 15 to 184 s each on 16 vCPUs (AMD EPYC).", "r²SCAN+rVV10 single point on a slab in our DFT code, with a search for lower electronic states, 2 runs (84 to 88 atoms): 89 to 120 s each on 16 vCPUs (AMD EPYC).", "optB88-vdW single point on a slab in our DFT code, with a search for lower electronic states, 2 runs (84 to 88 atoms): 43 to 62 s each on 16 vCPUs (AMD EPYC, Intel Xeon).", "RPBE single point on a slab in our DFT code, with a search for lower electronic states, 2 runs (84 to 88 atoms): 25 to 53 s each on 16 vCPUs (AMD EPYC).", "searches for saddles and their ends with a learned potential, and not DFT (88 atoms): 18 s on one shared H100.", "rev-vdW-DF2 force constants of an adsorbate by finite differences in our DFT code (88 atoms): 1,037 s on 16 vCPUs (Intel Xeon)."]}